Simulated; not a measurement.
{"formula": "YInTeO6", "space_group": "P-31c", "property": "electronic permittivity and Born charges", "method": {"name": "HSE06 perturbation theory, with the ions held, on the structure from r²SCAN", "program": "dft", "known_error": "In our tests of HSE06 on 19 crystals without moments, the electronic permittivity was typically 2% from the measured one, and at worst 35% too low."}, "notes": ["The indices and the reflectance, at normal incidence, hold well below the gap and above the vibrations, and the polarisability is by Clausius and Mossotti's relation. A single permittivity is a mean over directions, and the single index and the reflectance follow from the mean electronic permittivity. The principal indices are listed lowest first, and the birefringence is their spread.", "Tensors have x along a and y in the plane of a and b, and a Born tensor is that of the atom at its site's listed position, with a row for each direction of the field.", "The structure's stability wasn't tested in HSE06.", "The values leave out spin–orbit coupling.", "The remaining notes are on the crystal's structure and ground state.", "The gap in r²SCAN is typically 20 to 30% too narrow, by our tests."], "structure": {"cell": {"a": 5.349, "c": 9.566}, "sites": [["Y", "2b", 0, 0, 0], ["In", "2c", "1/3", "2/3", 0.25], ["Te", "2d", "2/3", "1/3", 0.25], ["O", "12i", 0.0329, 0.3704, 0.6363]], "relaxed_in": "r²SCAN", "starting_structure": "a calculated one from the Alexandria database"}, "values": {"electronic_permittivity": 3.54, "refractive_index": 1.88, "principal_refractive_indices": [1.812, 1.915, 1.915], "birefringence": 0.103, "reflectance_below_the_gap": 0.094, "electronic_polarisability_Å3_per_formula_unit": 13.0, "electronic_permittivity_tensor": [[3.67, 0, 0], [0, 3.67, 0], [0, 0, 3.28]], "born_charges_e": [{"site": "Y", "mean": 4.19, "tensor": [[4.03, -0.27, 0], [0.27, 4.03, 0], [0, 0, 4.51]]}, {"site": "In", "mean": 3.23, "tensor": [[3.64, 0, 0], [0, 3.64, 0], [0, 0, 2.4]]}, {"site": "Te", "mean": 5.09, "tensor": [[5.46, 0, 0], [0, 5.46, 0], [0, 0, 4.36]]}, {"site": "O", "mean": -2.08, "tensor": [[-2.04, -0.2, 0.13], [-0.14, -2.34, -0.7], [0.22, -0.77, -1.88]]}]}, "ground_state": {"method": "r²SCAN", "program": "dft", "energy_above_hull_meV_per_atom": 34, "magnetic_order": "none"}, "run_times": {"this_property": ["HSE06 single point (18 atoms, 12 k-points): 8 s on 16 vCPUs (AMD EPYC).", "HSE06 DFPT permittivity and Born charges with their ground state (18 atoms, 12 k-points, further k-points of its own for the field's response): 49 s on 16 vCPUs (AMD EPYC).", "Together these used 15 vCPU-minutes."]}}